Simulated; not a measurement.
{"formula": "GdPd", "space_group": "Cmcm", "property": "Mössbauer parameters", "of": {"nucleus": "155Gd"}, "method": {"name": "r²SCAN", "program": "dft", "known_error": "In our tests its isomer shifts missed 17 measured ones by 0.02 mm/s on average, of a range of 0.7."}, "notes": ["The parameters are for atoms at rest. Velocities are for the γ ray of 86.5 keV. The coupling is eQVzz, for the ground level's tabulated quadrupole moment Q of +1270 mb (Stone, IAEA, INDC(NDS)-0833, 2021).", "The isomer shift is against a source in SmPd₃, from the density at the nucleus by a straight line that is fitted to the measured shifts of 17 sites. Thirteen of those sites are in closely related silicides, and none is in an oxide. In our tests on three metals, Vzz was 0.4 to 1.6 times the measured one.", "Spin–orbit coupling is left out, which can move the gradients at and beside Gd. In our tests it moved some heavy elements' by next to nothing, and Bi's in Bi₂Se₃ by over half.", "The gradients are those of the magnetic state, whose order, uneven filling of the orbitals or slight distortion can give a site a gradient or an asymmetry that the structure's symmetry forbids.", "The remaining notes are on the crystal's structure and ground state.", "r²SCAN can choose the wrong magnetic order in a metal."], "caution": "The crystal's structure or ground state is in some doubt; see the notes after the results.", "structure": {"cell": {"a": 3.781, "b": 10.667, "c": 4.533}, "sites": [["Gd", "4c", 0, 0.1375, 0.25], ["Pd", "4c", 0, 0.4145, 0.25]], "relaxed_in": "r²SCAN", "starting_structure": "a measured one from the Crystallography Open Database"}, "values": {"sites": {"Gd": {"isomer_shift_mm_per_s": 0.11, "quadrupole_coupling_mm_per_s": -1.06, "Vzz_1e21_V_per_m2": -2.4, "asymmetry": 0.45, "Vzz_axis": "along c"}}}, "ground_state": {"method": "r²SCAN", "program": "dft", "energy_above_hull_meV_per_atom": 0, "magnetic_order": "ferromagnetic", "kind_of_order_is_decided_in_this_method": false}, "notes_on_the_results": {"notes": ["No hyperfine field is given, since in our tests at Eu and Gd its contact part was 3 to 8 times the whole measured field.", "The remaining notes are on the crystal's structure and ground state.", "The magnetic order is undecided, since the lowest states are too close to rank with confidence."]}, "run_times": {"this_property": ["r²SCAN single point with electric field gradients, 2 runs (4 atoms, spin-polarised): 1.8 min (4,374 k-points) and 3.7 min (11,232 k-points) on 16 vCPUs (AMD EPYC)."]}}